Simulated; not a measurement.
{"formula": "Sr3Cu4Sn4", "space_group": "I-43m", "property": "Mössbauer parameters", "of": {"nucleus": "119Sn"}, "method": {"name": "r²SCAN", "program": "dft", "known_error": "In our tests its isomer shifts missed 27 measured ones by 0.12 mm/s on average, and its splittings were typically a quarter off, and too large for tin(II)."}, "notes": ["The parameters are for atoms at rest. Velocities are for the γ ray of 23.87 keV. The splitting has the sign of eQVzz, for the excited level's tabulated quadrupole moment Q of −132 mb (Stone, IAEA, INDC(NDS)-0833, 2021).", "The isomer shift is against CaSnO₃ or SnO₂, from the density at the nucleus by a straight line that is fitted to the measured shifts of 27 sites. How well it ranks similar crystals hasn't been tested.", "Spin–orbit coupling is left out, which can move the gradients at and beside Sn. In our tests it moved some heavy elements' by next to nothing, and Bi's in Bi₂Se₃ by over half."], "structure": {"cell": {"a": 8.079}, "sites": [["Sr", "6b", 0, 0.5, 0.5], ["Cu", "8c", 0.1174, 0.1174, 0.1174], ["Sn", "8c", 0.3025, 0.3025, 0.3025]], "relaxed_in": "r²SCAN", "starting_structure": "a calculated one from the Alexandria database"}, "values": {"sites": {"Sn": {"isomer_shift_mm_per_s": 1.98, "quadrupole_splitting_mm_per_s": 0.26, "Vzz_1e21_V_per_m2": -3.13, "asymmetry": 0, "Vzz_axis": "along ⟨111⟩ (towards a neighbouring Cu)"}}}, "ground_state": {"method": "r²SCAN", "program": "dft", "energy_above_hull_meV_per_atom": 119, "magnetic_order": "none"}, "notes_on_the_results": {"notes": ["At Sn, a coarser mesh of k-points changes the quadrupole splitting by 0.02 mm/s.", "By Löwdin's projections, Sn's valence shell holds 1.43 s and 3.15 p electrons, of which the p orbital along the axis of Vzz holds 1.09 electrons, and the two across it 1.03 each on average. These counts move charge from anions to cations, so they compare only between sites with like neighbours, and to about 0.03 electron. In our tests an imbalance of under 0.2 electron followed the gradient poorly. In a few test crystals an s electron was worth about +3.6 mm/s of shift, and a p electron −0.4."]}, "run_times": {"this_property": ["r²SCAN single point with electric field gradients, 2 runs (11 atoms): 30 s (7×7×7 k-mesh) and 48 s (9×9×9 k-mesh) on 4 vCPUs (Intel Xeon).", "r²SCAN single point (11 atoms, 7×7×7 k-mesh): 52 s on 4 vCPUs (Intel Xeon).", "Together these used 8.7 vCPU-minutes."]}}